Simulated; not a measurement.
{"formula": "La3CuO6", "space_group": "P2/m", "property": "Bader charges", "method": {"name": "r²SCAN, with Bader's analysis of the density", "program": "our DFT code", "known_error": "In our tests on over 100 crystals, our DFT code's and VASP's mean charges of an element differed by 0.01 e in the median, and by about 0.3 e at most, in perchlorates, where our DFT code's match a calculation with all the electrons."}, "notes": ["Sites are numbered by element in the order of the structure's list, and are given only where an element's atoms differ by 0.05 e or more.", "A Bader charge is not an oxidation state: in a salt it's usually smaller, and in an alloy it also counts how the atoms share the space.", "Our own script averages the atoms' charges, and gives any maximum of the density on a bond between two like atoms of a non-metal or metalloid to those atoms.", "The remaining notes are on the crystal's structure and ground state.", "In our tests on oxides and fluorides of Cu or Ag that is beyond divalent, the gap in r²SCAN was typically 45 to 65% narrower than HSE06's, which may itself be too wide."], "values": {"mean_charges_e": {"La": 2.12, "Cu": 1.22, "O": -1.26}, "charges_of_unlike_sites_e": {"La1": 2.16, "La2": 2.1, "O1": -1.36, "O2": -1.22}, "mean_basin_volumes_Å3": {"La": 18.1, "Cu": 11.5, "O": 13.8}}, "structure": {"cell": {"a": 3.983, "b": 5.605, "c": 6.849, "beta": 103.64}, "sites": [["La", "1a", 0, 0, 0], ["La", "2n", 0.3857, 0.5, 0.7191], ["Cu", "1c", 0, 0, 0.5], ["O", "2j", 0.5, 0.2546, 0], ["O", "4o", 0.1296, 0.237, 0.3439]], "relaxed_in": "r²SCAN", "starting_structure": "a calculated one, made by putting other elements into a structure from the Materials Project or the Crystallography Open Database and relaxing it with the learned potential PET-OMat"}, "ground_state": {"method": "r²SCAN", "program": "our DFT code", "energy_above_hull_meV_per_atom": 2, "magnetic_order": "none"}, "notes_on_the_results": {"notes": ["The remaining notes are on the crystal's structure and ground state.", "The crystal's relaxation began in space group P-1 with 10 atoms in the primitive cell, and ended within 0.03 Å of the higher symmetry of space group P2/m."]}, "run_times": {"this_property": ["Our DFT code, r²SCAN single point with Bader charges (10 atoms, 288 k-points): 11 s on 4 vCPUs (AMD EPYC)."]}}